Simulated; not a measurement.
{"formula": "LaYPdSe3", "space_group": "P2_1/m", "property": "refractive index and optical absorption", "method": {"name": "r²SCAN by independent particles, moved to HSE06's gap, without excitons, local fields, phonons or spin–orbit coupling", "program": "dft", "known_error": "In our tests on 54 crystals with direct gaps over 1.2 eV, it missed the refractive index measured below the gap by 3% on average, while Abbe numbers were about a quarter too high, and absorption near the edge was often only half the measured."}, "notes": ["The onsets share the error of HSE06's gap. In our tests on nine compounds of Pd, Pt or Ir without moments, none an oxide, fluoride or chloride, HSE06 missed the measured gap by 0.3 eV on average, either way.", "Coordinates of k are in the reciprocal axes of the conventional cell."], "caution": "Some of these results are doubtful; see the notes after them.", "values": {"refractive_index_at_long_wavelengths": 3.09, "electronic_permittivity": 9.57, "refractive_index_at_589_nm": 3.44, "refractive_index_at_589_nm_by_polarisation": {"at 25° from a": 3.21, "along b": 3.41, "at 12° from c": 3.7}, "birefringence_at_long_wavelengths": 0.051, "birefringence_at_589_nm": 0.487, "abbe_number": null, "onset_of_direct_absorption_at_1_per_μm_eV": 0.88, "onset_above_band_gap_eV": 0.4, "onset_of_direct_absorption_at_10_per_μm_eV": 2.35, "direct_absorption_at_589_nm_per_μm": 7.2, "efficiency_of_an_ideal_solar_cell_0.5_μm_thick_by_direct_absorption_percent": 9.8}, "structure": {"cell": {"a": 8.107, "b": 4.063, "c": 9.229, "beta": 103.53}, "sites": [["La", "2e", 0.1932, 0.25, 0.2681], ["Y", "2e", 0.6827, 0.25, 0.1774], ["Pd", "2e", 0.0927, 0.25, 0.5966], ["Se", "2e", 0.0848, 0.25, 0.8708], ["Se", "2e", 0.5783, 0.25, 0.8491], ["Se", "2e", 0.7339, 0.25, 0.4862]], "relaxed_in": "r²SCAN", "starting_structure": "a calculated one from the Alexandria database"}, "ground_state": {"method": "r²SCAN", "program": "dft", "energy_above_hull_meV_per_atom": 29, "magnetic_order": "none"}, "notes_on_the_results": {"notes": ["Every transition is moved up by 0.31 eV, which makes the least direct gap 0.53 eV, as in HSE06. The band gap in HSE06 is 0.48 eV, and without phonons nothing is absorbed between the two.", "The transition across r²SCAN's least direct gap, at the zone-boundary point k = (0, 0, 0.5), is forbidden or nearly so: its Kane energy 2|p|²/m is under 0.01 eV. The first transition at that point whose mean Kane energy is 1 eV or more lies 2.19 eV higher.", "Direct absorption that is under 1 per μm, but can still matter in a thick piece, begins at the least direct gap of 0.53 eV.", "Some polarisation reaches 1 per μm at 0.85 eV, and at 1.42 eV all of them do, a spread of 0.57 eV. The first polarisation lies nearly perpendicular to the bc plane and the last at 7° from c, 87° apart.", "Up to 8 eV, the mean ε₂, smoothed by 0.1 eV, has peaks of 9.5 at 3.6 eV and 8.9 at 5.7 eV.", "Light of 589 nm lies above the direct gap, so the index there is the real part of a complex one, which we haven't tested and which can change fast with the wavelength. The mean index rises by 0.5270 from 656 to 486 nm, for an Abbe number of 4.6, which doesn't count, since the crystal absorbs at or near those wavelengths.", "Sunlight (AM1.5G) offers 66.8 mA/cm² above the band gap of 0.48 eV, of which a film 500 nm thick on a mirror, with no reflection at its front, absorbs 50.0 by direct transitions. With only the radiative loss of a perfect absorber with that gap, a film's efficiency would be 9.8%. That is as uncertain as the absorption near the edge.", "The shift exceeds the gap that it corrects, so the strength of the absorption near the edge is uncertain. r²SCAN misplaces the f levels of La, so the transitions from or to them are unreliable.", "The remaining notes are on the crystal's structure and ground state.", "In r²SCAN, a gap as narrow as this crystal's is often half the real one, or less."]}, "run_times": {"this_property": ["HSE06 single point with band energies, 2 runs (12 atoms, 48 k-points): 27 s (bands at 2 k-points) and 39 s (bands at 5 k-points) on 16 vCPUs (AMD EPYC).", "HSE06 single point (12 atoms, 48 k-points): 30 s on 16 vCPUs (AMD EPYC).", "r²SCAN single point with independent-particle optics (12 atoms, 120 k-points, 60-point k-mesh for the optics, 187 bands, k·p interpolation between the k-points): 1.9 min on 4 vCPUs (AMD EPYC).", "r²SCAN single point with independent-particle optics (12 atoms, 120 k-points, 1 k-point for the optics, 60 empty bands): 45 s on 4 vCPUs (AMD EPYC).", "Together these used 36 vCPU-minutes."]}}